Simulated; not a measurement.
{"formula": "PdIn4", "space_group": "I4/mmm", "property": "relaxed structure and formation energy", "method": {"name": "r²SCAN", "program": "dft", "known_error": "On alloys and other crystals with few anions or none in our tests, it missed measured formation enthalpies by 0.05 eV per atom and volumes by 1.5% on average. Its competing phases and elements may have used any of our builds. Put on one zero, their energies agreed within 0.13 meV per atom in nine of ten, but about one magnetic run in fifty ended in another state."}, "notes": ["The hull is built from a list of measured and predicted phases of these elements, in the same method. Most of those were relaxed by a learned potential and then loosely by DFT, which in a few left the potential's cell as it was.", "In our tests the cohesive energies of 22 transition metals missed by 0.4 eV per atom on average, and a compound carries its elements' errors in proportion.", "The states at the Fermi level are averaged over about 0.1 eV.", "The formation energy is relative to fcc Pd (ferromagnetic in r²SCAN, unlike the real metal; the moments lower that metal by about 10 meV per Pd atom) and tetragonal In."], "structure": {"cell": {"a": 4.443, "c": 12.443}, "sites": [["Pd", "2a", 0, 0, 0], ["In", "8g", 0, 0.5, 0.1315]], "relaxed_in": "r²SCAN", "before_relaxation": {"source": "a calculated one from the Alexandria database", "space_group": "Ccce", "origin_choice": 2, "cell": {"a": 6.308, "b": 12.152, "c": 6.381}, "sites": [["Pd", "4a", 0, 0.25, 0.25], ["In", "16i", 0.1839, 0.1201, 0.567]]}}, "values": {"formation_energy_eV_per_atom": -0.265, "energy_above_hull_meV_per_atom": 46, "cohesive_energy_eV_per_atom": 3.0, "band_gap_eV": 0.0, "states_at_fermi_level_per_eV_per_atom": 0.43, "unenhanced_sommerfeld_coefficient_mJ_per_K2_per_mol_of_atoms": 1.02, "density_g_per_cm3": 7.65, "volume_Å3_per_atom": 24.57, "magnetic_order": "none", "dimensions_of_bonding": 3, "is_polar": false, "nearest_neighbours_Å": {"Pd–In": 2.76}, "neighbours": {"Pd": "8 In at 2.76 Å [cube]", "In": "2 Pd at 2.76 Å and 6 In (1 at 2.95, 4 at 3.14 and 1 at 3.27 Å)"}, "lowest_mixture_of_other_formulas": [{"formula": "Pd3In7", "space_group": "Im-3m", "share_of_atoms": 0.667, "formation_energy_eV_per_atom": -0.458, "structure_is_from": "the Materials Project"}, {"formula": "In", "space_group": "Cmce", "share_of_atoms": 0.333, "formation_energy_eV_per_atom": -0.019, "lies_below_the_elements_reference": true, "structure_is_by_analogy": true}], "energy_above_that_mixture_meV_per_atom": 46}, "notes_on_the_results": {"notes": ["DFT reaches this structure both by itself and after a learned potential has taken the relaxation's first steps. No distortion of lower symmetry was looked for, except any that an order of spins or orbitals brings, so the crystal may be unstable against one.", "The crystal's relaxation began in space group Ccce with 10 atoms in the primitive cell, and ended within 0.03 Å of the higher symmetry of space group I4/mmm.", "Another structure of this formula, one from Alexandria in space group P4/mmm, lies 4 meV per atom above the crystal, which counts as a tie, and has nearly the same volume.", "No moments survive from a start with parallel spins."]}, "run_times": {"relaxation_and_ground_state": ["The learned potential PET-MAD, first guess at the structure, which DFT may not use (10 atoms): 21 s on 4 vCPUs (AMD EPYC).", "r²SCAN single point, 11 runs: from 4 s (5 atoms, 256 k-points, light settings) to 26 s (10 atoms, 360 k-points) on 4 vCPUs, summing to 1.8 min.", "r²SCAN relaxation, 5 runs (10 atoms): from 9 s (144 k-points, 6 steps) to 24 s (360 k-points, 7 steps) on 16 vCPUs (Intel Xeon), summing to 73 s.", "r²SCAN relaxation, 2 runs: 7 s (5 atoms, 288 k-points, 5 steps) and 16 s (10 atoms, 72 k-points, 4 steps) on 4 vCPUs.", "r²SCAN single point with band energies (5 atoms, 400 k-points, bands at 172 k-points): 8 s on 4 vCPUs (AMD EPYC).", "Together these used 30 vCPU-minutes."]}}